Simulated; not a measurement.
{"material": "Al(111) on LaOCl(001) (matlockite structure)", "family": "metal films on oxides and halides", "design": {"metal": "Al(111)", "substrate": "LaOCl(001)"}, "interface": "Al(111) on LaOCl(001) (matlockite structure)", "metal_structure": "fcc", "model": "A clean film on a clean face, at 0 K. It is strained to a common cell with at least six of its atoms to a layer, and never to a smaller one or a multiple of that, even where the two lattices match, so it usually meets the face at many different sites. The work of adhesion is the work to part them, or twice the metal's surface energy if that is less. The contact angle follows from it by the Young–Dupré equation.", "method": "r²SCAN+rVV10 with PAW, in the DFT code. The learned potential PET-MAD searched for the face's reconstruction and the film's placing, and DFT relaxed the lowest that it found, with the ceramic's lower half held and the film's outer layers rigid. There is no dipole correction. Each material's crystal, the ceramic's surface energy and the metal's were calculated once beforehand, and aren't among this design's timed runs. The crystals are from the DFT code, and a surface energy whose method isn't given above is from the DFT code.", "check_against_measurements": {"summary": "The work of adhesion was compared with published wetting, mostly read at second hand (Harding 1970, Ogino 1973, Li 1992, Gladkikh 2015, and others). Nearly all is of liquid drops, whose works were divided by 0.78, the median ratio of the liquids' measured tensions to the calculated surface energies. On 46 pairs, changes were 0.73 J/m² off, against 0.84 for predicting none, but changes of substrate alone were no better than predicting none, and Fe, Co and Ni on silica came out about 1 J/m² too low. So the least change is supported only for a change of metal. A single contact angle, fitted to all pairs, does better, at 0.60. Pairs that reacted in the laboratory were left out, though some are allowed here, such as Ti on MgO. The angle was not scored, and the height and the barrier are unchecked. Three pairs that were found later, on Y₂O₃ and BaTiO₃, were missed by 0.4 to 0.6 J/m², and leave those figures nearly as they are. Only 16 of the listed crystals were compared, so the rest are unchecked, as are films of Sb, Bi and compounds.", "properties": {"work of adhesion": {"bar": "missed, with an error in a change of 0.73 J/m² where at most 0.45 was allowed, and 73% of signs right where 80% were needed", "least_change_taken_as_resolved": "0.8 J/m²"}}, "failed": {"a work of adhesion's change between two substrates": "an error in a change of 0.68 J/m², against a bar of 0.45 and 0.60 for predicting no change"}}, "work_of_adhesion_J_per_m2": 0.28, "work_to_part_J_per_m2": 0.28, "work_to_part_before_sides_relax_J_per_m2": 0.28, "work_to_part_by_PET_MAD_J_per_m2": 0.07, "given_back_as_sides_relax_J_per_m2": {"film": 0.0, "ceramic": 0.0}, "contact_angle_degrees": 137, "metal_surface_energy_J_per_m2": 1.03, "ceramic_surface_energy_mean_of_both_faces_J_per_m2": 0.38, "first_layer_above_highest_ceramic_atom_angstrom": 3.29, "first_layer_to_nearest_ceramic_atom": {"Al–Cl": {"least_angstrom": 3.29, "mean_angstrom": 3.71, "film_atoms": 12, "film_atoms_near_the_least": 4, "near_means_within_angstrom": 0.35}, "Al–La": {"least_angstrom": 4.67, "mean_angstrom": 4.96, "film_atoms": 12, "film_atoms_near_the_least": 8, "near_means_within_angstrom": 0.35}, "Al–O": {"least_angstrom": 5.9, "mean_angstrom": 6.02, "film_atoms": 12, "film_atoms_near_the_least": 12, "near_means_within_angstrom": 0.35}}, "in_the_top_angstrom_of_a_cell_of_the_bare_face": "1 Cl", "area_angstrom2": 84.1, "film_principal_strains": [0.0281, -0.0107], "angle_as_laid_between_film_shortest_in_plane_bond_and_face_shortest_repeat_degrees": 14.0, "k_mesh": [5, 2, 1], "electron_barrier_with_HSE06_edges_eV": 1.6, "ceramic_HSE06_gap_on_its_mesh_eV": 5.65, "barrier_range_over_the_middle_atoms_eV": 0.01, "barrier_definition": "The bulk's HSE06 conduction edge, lined up on the electrostatic potential at the slab's middle atoms, less the slab's r²SCAN+rVV10 Fermi level. The range is the span of those atoms' line-ups. That span is between single sites of a thin, relaxed slab, and isn't the mean's error. In 173 test designs the innermost atoms alone moved the mean by at most about 0.25 eV.", "crystals": ["LaOCl is indexed in P4/nmm, with a = 4.102 Å, c = 6.897 Å, as DFT relaxed it. It started from the Crystallography Open Database's entry 2101549, which PET-MAD relaxed first."], "structure_relaxed_by_PET_MAD": {"cell_angstrom": [[4.102, 4.102, 0.0], [-8.203, 12.305, 0.0], [0.0, 0.0, 33.179]], "elements": ["Cl", "Cl", "Cl", "Cl", "Cl", "La", "La", "La", "La", "La", "O", "O", "O", "O", "O", "O", "O", "O", "O", "O", "La", "La", "La", "La", "La", "Cl", "Cl", "Cl", "Cl", "Cl", "Cl", "Cl", "Cl", "Cl", "Cl", "La", "La", "La", "La", "La", "O", "O", "O", "O", "O", "O", "O", "O", "O", "O", "La", "La", "La", "La", "La", "Cl", "Cl", "Cl", "Cl", "Cl", "Al", "Al", "Al", "Al", "Al", "Al", "Al", "Al", "Al", "Al", "Al", "Al", "Al", "Al", "Al", "Al", "Al", "Al", "Al", "Al", "Al", "Al", "Al", "Al", "Al", "Al", "Al", "Al", "Al", "Al", "Al", "Al", "Al", "Al", "Al", "Al", "Al", "Al", "Al", "Al", "Al", "Al", "Al", "Al", "Al", "Al", "Al", "Al"], "positions_angstrom": [[-2.052, 8.202, 5.5], [-2.052, 12.303, 5.5], [-6.153, 12.303, 5.5], [2.05, 4.1, 5.5], [-2.052, 4.1, 5.5], [-4.103, 10.253, 6.896], [-4.103, 14.354, 6.896], [-0.002, 2.05, 6.896], [-0.002, 6.151, 6.896], [-0.002, 10.253, 6.896], [-4.103, 8.202, 8.108], [-4.103, 12.303, 8.108], [4.1, 4.1, 8.108], [-0.002, 4.1, 8.108], [-0.002, 8.202, 8.108], [-2.052, 10.253, 8.108], [-6.154, 10.253, 8.108], [2.049, 2.05, 8.108], [2.049, 6.151, 8.108], [-2.052, 6.151, 8.108], [-2.052, 8.202, 9.319], [-2.052, 12.303, 9.319], [-6.154, 12.303, 9.319], [2.049, 4.1, 9.319], [-2.052, 4.1, 9.319], [-4.102, 10.254, 10.651], [-4.102, 14.355, 10.651], [0.0, 2.051, 10.651], [0.0, 6.152, 10.651], [-4.102, 6.152, 10.651], [-2.058, 8.216, 12.513], [-2.054, 12.312, 12.516], [-6.151, 12.308, 12.512], [2.055, 4.103, 12.507], [-2.054, 4.11, 12.5], [-4.103, 10.264, 13.844], [-4.103, 14.364, 13.839], [0.001, 2.057, 13.815], [-0.004, 6.164, 13.816], [-0.004, 10.266, 13.818], [-4.103, 8.203, 15.077], [-4.102, 12.315, 15.071], [4.105, 4.12, 15.071], [-0.0, 4.111, 15.041], [0.001, 8.22, 15.056], [-2.039, 10.266, 15.078], [-6.152, 10.264, 15.069], [2.044, 2.058, 15.068], [2.053, 6.163, 15.043], [-2.056, 6.162, 15.051], [-2.043, 8.206, 16.252], [-2.055, 12.32, 16.279], [-6.156, 12.319, 16.278], [2.04, 4.122, 16.243], [-2.046, 4.11, 16.249], [-4.094, 10.251, 17.632], [-4.113, 14.373, 17.637], [-0.049, 2.121, 17.705], [-0.005, 6.157, 17.617], [0.057, 10.224, 17.757], [-2.461, 10.781, 20.816], [-1.794, 8.037, 20.811], [-9.318, 17.592, 20.786], [-6.554, 16.904, 20.819], [-5.879, 14.171, 20.821], [-5.202, 11.457, 20.816], [-0.424, 12.811, 20.815], [0.258, 10.085, 20.59], [-7.241, 19.668, 20.79], [-4.513, 18.964, 20.68], [-3.816, 16.227, 20.824], [-3.13, 13.487, 20.807], [-2.006, 12.362, 23.109], [-1.307, 9.629, 23.082], [-8.842, 19.195, 23.085], [-6.101, 18.522, 23.085], [-5.429, 15.784, 23.105], [-4.741, 13.047, 23.109], [-4.056, 10.309, 23.103], [0.724, 11.66, 23.083], [-6.802, 21.256, 23.072], [-8.168, 16.456, 23.085], [-3.384, 17.84, 23.089], [-2.691, 15.097, 23.111], [-1.536, 13.936, 25.375], [-0.853, 11.202, 25.375], [-0.169, 8.468, 25.375], [-5.638, 20.089, 25.375], [-4.954, 17.354, 25.375], [-4.271, 14.62, 25.375], [-3.587, 11.886, 25.375], [-2.903, 9.151, 25.375], [-2.22, 6.417, 25.375], [-7.688, 18.038, 25.375], [-7.005, 15.304, 25.375], [-6.321, 12.569, 25.375], [-2.448, 10.746, 27.679], [-1.764, 8.012, 27.679], [-9.284, 17.582, 27.679], [-6.549, 16.898, 27.679], [-5.866, 14.164, 27.679], [-5.182, 11.43, 27.679], [-0.397, 12.797, 27.679], [0.287, 10.063, 27.679], [-7.233, 19.633, 27.679], [-4.498, 18.949, 27.679], [-3.815, 16.215, 27.679], [-3.131, 13.481, 27.679]]}, "structure_relaxed_by_DFT": {"cell_angstrom": [[4.102, 4.102, 0.0], [-8.203, 12.305, 0.0], [0.0, 0.0, 33.179]], "elements": ["Cl", "Cl", "Cl", "Cl", "Cl", "La", "La", "La", "La", "La", "O", "O", "O", "O", "O", "O", "O", "O", "O", "O", "La", "La", "La", "La", "La", "Cl", "Cl", "Cl", "Cl", "Cl", "Cl", "Cl", "Cl", "Cl", "Cl", "La", "La", "La", "La", "La", "O", "O", "O", "O", "O", "O", "O", "O", "O", "O", "La", "La", "La", "La", "La", "Cl", "Cl", "Cl", "Cl", "Cl", "Al", "Al", "Al", "Al", "Al", "Al", "Al", "Al", "Al", "Al", "Al", "Al", "Al", "Al", "Al", "Al", "Al", "Al", "Al", "Al", "Al", "Al", "Al", "Al", "Al", "Al", "Al", "Al", "Al", "Al", "Al", "Al", "Al", "Al", "Al", "Al", "Al", "Al", "Al", "Al", "Al", "Al", "Al", "Al", "Al", "Al", "Al", "Al"], "positions_angstrom": [[-2.052, 8.202, 5.5], [-2.052, 12.303, 5.5], [-6.153, 12.303, 5.5], [2.05, 4.1, 5.5], [-2.052, 4.1, 5.5], [-4.103, 10.253, 6.896], [-4.103, 14.354, 6.896], [-0.002, 2.05, 6.896], [-0.002, 6.151, 6.896], [-0.002, 10.253, 6.896], [-4.103, 8.202, 8.108], [-4.103, 12.303, 8.108], [4.1, 4.1, 8.108], [-0.002, 4.1, 8.108], [-0.002, 8.202, 8.108], [-2.052, 10.253, 8.108], [-6.154, 10.253, 8.108], [2.049, 2.05, 8.108], [2.049, 6.151, 8.108], [-2.052, 6.151, 8.108], [-2.052, 8.202, 9.319], [-2.052, 12.303, 9.319], [-6.154, 12.303, 9.319], [2.049, 4.1, 9.319], [-2.052, 4.1, 9.319], [-4.102, 10.254, 10.651], [-4.102, 14.355, 10.651], [0.0, 2.051, 10.651], [0.0, 6.152, 10.651], [-4.102, 6.152, 10.651], [-2.051, 8.205, 12.462], [-2.05, 12.306, 12.463], [-6.152, 12.306, 12.463], [2.052, 4.102, 12.462], [-2.051, 4.103, 12.462], [-4.1, 10.255, 13.795], [-4.102, 14.358, 13.794], [0.0, 2.053, 13.792], [-0.0, 6.156, 13.794], [0.0, 10.256, 13.792], [-4.101, 8.203, 15.006], [-4.101, 12.307, 15.002], [4.102, 4.106, 15.007], [0.001, 4.104, 15.001], [-0.0, 8.208, 15.003], [-2.048, 10.256, 15.007], [-6.152, 10.256, 15.001], [2.05, 2.054, 15.006], [2.052, 6.155, 15.002], [-2.052, 6.155, 15.002], [-2.049, 8.204, 16.218], [-2.051, 12.308, 16.215], [-6.151, 12.305, 16.214], [2.049, 4.106, 16.216], [-2.05, 4.104, 16.214], [-4.104, 10.257, 17.564], [-4.095, 14.352, 17.568], [-0.01, 2.066, 17.583], [-0.003, 6.157, 17.562], [0.011, 10.25, 17.594], [-2.48, 10.787, 20.893], [-1.801, 8.047, 20.874], [-9.323, 17.613, 20.888], [-6.582, 16.929, 20.884], [-5.9, 14.201, 20.903], [-5.221, 11.466, 20.89], [-0.438, 12.829, 20.896], [0.251, 10.096, 20.869], [-7.263, 19.67, 20.887], [-4.534, 18.982, 20.878], [-3.851, 16.247, 20.9], [-3.165, 13.513, 20.895], [-2.007, 12.349, 23.199], [-1.32, 9.614, 23.194], [-8.841, 19.182, 23.196], [-6.108, 18.502, 23.197], [-5.424, 15.766, 23.202], [-4.741, 13.032, 23.201], [-4.057, 10.296, 23.201], [0.727, 11.662, 23.194], [-6.796, 21.239, 23.193], [-8.161, 16.45, 23.196], [-3.379, 17.821, 23.2], [-2.691, 15.083, 23.203], [-1.531, 13.918, 25.478], [-0.847, 11.183, 25.478], [-0.164, 8.449, 25.478], [-5.632, 20.07, 25.478], [-4.949, 17.336, 25.478], [-4.265, 14.601, 25.478], [-3.582, 11.867, 25.478], [-2.898, 9.133, 25.478], [-2.214, 6.398, 25.478], [-7.683, 18.019, 25.478], [-7.0, 15.285, 25.478], [-6.316, 12.55, 25.478], [-2.442, 10.728, 27.782], [-1.759, 7.993, 27.782], [-9.278, 17.564, 27.782], [-6.544, 16.88, 27.782], [-5.86, 14.146, 27.782], [-5.177, 11.411, 27.782], [-0.392, 12.778, 27.782], [0.292, 10.044, 27.782], [-7.227, 19.614, 27.782], [-4.493, 18.931, 27.782], [-3.809, 16.196, 27.782], [-3.126, 13.462, 27.782]]}, "run_times": ["search of a film's placings with PET-MAD (108 atoms): 58 s on 16 vCPUs (Intel Xeon).", "r²SCAN+rVV10 relaxation of a slab, 5 runs (48 to 108 atoms): 34 to 371 s each on 16 vCPUs (AMD EPYC, Intel Xeon).", "r²SCAN+rVV10 relaxation of a joined cell (108 atoms): 319 s on 16 vCPUs (AMD EPYC).", "r²SCAN+rVV10 relaxation of a bare slab, 2 runs (60 atoms): 122 to 160 s each on 16 vCPUs (AMD EPYC, Intel Xeon).", "r²SCAN+rVV10 relaxation of a bare film in the DFT code, 2 runs (48 atoms): 66 to 108 s each on 16 vCPUs (AMD EPYC, Intel Xeon).", "r²SCAN+rVV10 single point of a crystal (6 atoms): 5 s on 16 vCPUs (AMD EPYC).", "HSE06 single point of a crystal (6 atoms): 10 s on 16 vCPUs (Intel Xeon).", "r²SCAN+rVV10 single point of a joined cell (108 atoms): 182 s on 16 vCPUs (Intel Xeon)."]}